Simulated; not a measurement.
{"material": "amorphous SiO₂/largely crystalline HfO₂ with an oxide layer of 50% Ba and 50% In", "family": "dipole layers between amorphous silica and largely crystalline hafnia", "design": {"dopant": "In", "codopant": "Ba", "share": 50}, "added_cations_1e14_per_cm2": {"Ba": 3.63, "In": 3.63}, "method": "Learned potentials made this structure. NEP89 quenched the two films, and PET-MAD relaxed them, and then, with every mass set to 25 u, melted the middle of the stack at 5000 K, held it at 3200 K for 4.5 ps, cooled it to 1400 K in 9 ps and then to 100 K, and relaxed it. r²SCAN at 500 eV (PAW, Γ point, dipole correction) then relaxed it for up to 12 steps, towards 0.12 eV/Å. Atoms tagged 0 stayed where the potentials put them, and those tagged 2 moved as one body. The undoped stacks' and crystalline oxides' values were calculated beforehand in the DFT code, with the same PAW files. A threshold shift is the vacuum step of a blank, which is the same stack with a layer of HfO₂, less this stack's.", "check_against_measurements": "This method missed its check: for six elements, differences between mean shifts were 0.32 V off, where 0.25 was allowed and predicting no change gives 0.44. That supports a large change's direction, and not its size. The other quantities are unchecked. No measured shift was compared for Ba. No measured shift was compared for In.", "limits": "There is no silicon channel, gate metal or fixed charge, and the layer was put at the interface by hand. The potentials have no explicit long-range electrostatics. PET-MAD's energies favour large dipoles more than r²SCAN's do, so it probably exaggerates differences between layers. The slab's free faces can set its gap. The melt's height is fixed by an assumed volume for each oxide, which the added thickness mostly repeats.", "note": "This is one small glass. Its step scatters from glass to glass by 0.6 to 1.2 V, depending on the layer, so only the mean of many is a prediction. A state's shares are as the DFT code divides it among the atoms, and another division would give other shares.", "zero_of_the_shifts": "The blank only adds HfO₂ to HfO₂, which should shift nothing, yet its vacuum step lies 0.26 ± 0.05 V from that of the stack with no layer, for an unknown cause. So the zero of these shifts is unsure by about that much, and those from the blank were mostly more negative than the measured ones.", "threshold_shift_of_all_cells_V": {"mean": -0.942, "standard_error": 0.076, "cells": 127, "mean_from_the_stack_with_no_layer": -0.672}, "r2SCAN": {"vacuum_step_hafnia_less_silica_eV": -1.022, "slab_gap_eV": 3.388, "highest_filled_state_shares": {"Si": 0.0, "O": 0.94, "Hf": 0.06, "In": 0.0, "Ba": 0.0}, "lowest_empty_state_shares": {"Si": 0.03, "O": 0.57, "Hf": 0.08, "In": 0.3, "Ba": 0.03}, "threshold_shift_V": -0.583, "largest_force_left_eV_per_angstrom": 0.105, "dopants": {"Ba": {"effective_coordination_number": 5.57, "oxygen_bond_angstrom": 2.738, "share_of_its_oxygens_on_Si": 0.59, "share_of_its_oxygens_on_Hf": 0.5}, "In": {"effective_coordination_number": 5.2, "oxygen_bond_angstrom": 2.149, "share_of_its_oxygens_on_Si": 0.4, "share_of_its_oxygens_on_Hf": 0.65}}, "Si_O_Si_bridges": 41, "oxygens_on_one_Si": 14, "O_O_bonds": 0}, "structure_from_the_learned_potentials": {"cell_angstrom": [10.5, 10.5, 30.0], "elements": "Si Si O O Si O O Si O Si Si Si O O O O Si Si O O O O Si O O O O O Si O Si O O O O O Si O Si O Si O O O O O O O O O Si O Si Si Si Si O Si O O O O O Si Si O O O O O O Si O Hf O Hf O O O O O O O O O Hf O Hf Hf O O O O O O Hf Hf O Hf Hf O O O O O O Hf Hf O Hf Hf Hf O O Hf O Hf O O Hf O Hf O O Hf Hf O Hf O O O O O O Hf O O O O Hf O Hf O O O In Ba O O Ba O O In O In Ba In Ba O O O O", "tags": "011000010001101000101101010110100101011010111000000101110001111011010101222121111121211212211212111121122221112122212222222212112221112211221111111111111111111111", "positions_angstrom": [[4.136, 7.156, 6.631], [7.622, 0.301, 11.803], [7.646, 1.754, 10.913], [8.192, 3.64, 8.949], [0.783, 10.255, 6.283], [3.46, 0.611, 9.315], [5.888, 6.121, 8.85], [3.907, 6.459, 11.993], [10.328, 5.417, 8.228], [1.398, 2.364, 6.777], [1.23, 7.497, 6.202], [5.825, 9.148, 16.636], [8.27, 9.518, 10.998], [1.045, 3.868, 6.353], [1.891, 3.735, 9.665], [9.166, 0.664, 9.148], [3.33, 0.616, 7.708], [4.938, 7.411, 9.246], [6.384, 9.118, 15.164], [4.761, 0.127, 7.168], [8.444, 0.485, 13.19], [9.372, 7.289, 14.355], [5.347, 4.935, 7.828], [3.246, 0.405, 12.331], [4.253, 4.158, 8.737], [4.605, 8.106, 16.877], [7.31, 9.97, 7.384], [1.24, 6.505, 10.233], [9.094, 8.148, 11.014], [4.71, 5.647, 6.512], [8.716, 2.199, 9.795], [0.608, 2.029, 8.158], [0.932, 1.259, 5.648], [1.523, 1.335, 10.691], [3.703, 7.352, 8.19], [3.655, 5.073, 11.14], [5.804, 9.42, 7.452], [3.923, 2.557, 10.901], [9.133, 6.261, 13.183], [8.168, 1.87, 7.003], [0.91, 2.463, 9.724], [9.794, 10.191, 6.879], [5.744, 3.978, 16.958], [6.087, 0.145, 12.209], [4.824, 6.051, 13.211], [0.265, 6.257, 5.759], [1.03, 7.616, 7.832], [5.348, 8.243, 6.384], [2.071, 10.156, 7.301], [5.714, 8.797, 8.956], [7.937, 3.423, 7.376], [10.027, 2.844, 10.45], [8.584, 0.428, 7.626], [3.109, 0.505, 14.014], [3.431, 3.895, 10.097], [1.01, 6.916, 11.787], [6.418, 3.913, 7.199], [10.377, 4.962, 6.666], [2.784, 7.264, 5.774], [4.565, 7.402, 10.813], [0.091, 8.31, 11.759], [8.269, 4.983, 13.61], [6.881, 1.953, 15.609], [0.256, 6.779, 8.997], [3.126, 1.111, 10.868], [8.346, 6.95, 11.84], [2.973, 2.084, 7.078], [9.449, 7.608, 9.518], [0.846, 8.879, 5.432], [0.113, 5.812, 12.538], [8.918, 4.305, 6.421], [8.745, 8.977, 17.361], [3.545, 0.357, 24.504], [10.165, 7.354, 23.041], [6.031, 2.105, 22.74], [5.947, 3.977, 19.059], [6.029, 5.604, 22.748], [10.004, 5.676, 18.809], [7.447, 7.473, 20.452], [2.194, 0.352, 20.604], [7.116, 2.131, 18.615], [7.204, 5.604, 18.717], [0.78, 9.103, 22.748], [3.19, 3.073, 16.244], [0.778, 5.605, 22.754], [0.564, 7.326, 18.635], [8.77, 10.257, 16.411], [2.252, 2.105, 24.132], [1.45, 2.057, 16.422], [8.794, 3.853, 24.509], [8.754, 2.11, 22.545], [7.409, 3.841, 20.485], [7.434, 0.196, 20.331], [3.507, 2.112, 22.548], [4.695, 0.643, 20.911], [10.165, 3.854, 23.037], [3.164, 2.197, 20.317], [1.112, 0.105, 16.857], [0.757, 0.392, 19.121], [8.649, 2.182, 20.381], [6.03, 9.104, 22.745], [1.876, 9.149, 18.792], [2.158, 3.894, 20.421], [3.506, 9.102, 22.552], [3.543, 3.854, 24.507], [8.752, 5.604, 22.552], [2.251, 5.603, 24.137], [3.176, 8.928, 20.434], [4.81, 9.15, 19.285], [8.624, 9.051, 20.581], [2.251, 9.103, 24.136], [4.991, 2.206, 16.537], [8.794, 0.357, 24.499], [8.792, 7.354, 24.51], [7.5, 9.103, 24.133], [9.965, 7.421, 20.842], [10.168, 0.355, 23.032], [6.352, 3.853, 24.558], [3.502, 5.604, 22.551], [7.502, 2.105, 24.129], [3.542, 7.354, 24.505], [4.918, 0.355, 23.034], [6.355, 0.356, 24.558], [1.102, 3.853, 24.564], [8.692, 5.545, 20.326], [7.5, 5.603, 24.135], [2.097, 7.1, 20.108], [5.77, 0.493, 19.281], [1.105, 0.355, 24.559], [1.102, 7.356, 24.568], [6.352, 7.355, 24.561], [9.684, 1.69, 18.724], [9.983, 0.344, 20.904], [7.104, 8.693, 17.703], [4.914, 3.854, 23.033], [8.754, 9.1, 22.55], [4.715, 3.82, 20.824], [4.475, 5.57, 18.838], [0.78, 2.106, 22.745], [4.915, 7.352, 23.035], [9.611, 9.276, 18.774], [3.272, 5.488, 20.49], [9.819, 3.808, 20.921], [1.79, 7.072, 17.068], [4.588, 2.179, 18.716], [6.503, 0.421, 14.233], [3.933, 5.691, 15.945], [1.822, 1.392, 14.483], [2.842, 9.518, 14.66], [6.597, 4.522, 11.943], [9.574, 7.676, 16.997], [2.465, 7.102, 12.445], [5.81, 7.234, 19.198], [4.476, 1.176, 14.656], [8.514, 1.781, 16.932], [10.383, 9.653, 14.328], [2.582, 8.985, 16.692], [8.754, 5.341, 16.287], [4.524, 7.29, 20.977], [5.385, 0.154, 17.18], [10.161, 2.879, 16.229], [1.926, 1.912, 18.54]]}, "structure_after_r2SCAN": {"cell_angstrom": [10.5, 10.5, 30.0], "elements": "Si Si O O Si O O Si O Si Si Si O O O O Si Si O O O O Si O O O O O Si O Si O O O O O Si O Si O Si O O O O O O O O O Si O Si Si Si Si O Si O O O O O Si Si O O O O O O Si O Hf O Hf O O O O O O O O O Hf O Hf Hf O O O O O O Hf Hf O Hf Hf O O O O O O Hf Hf O Hf Hf Hf O O Hf O Hf O O Hf O Hf O O Hf Hf O Hf O O O O O O Hf O O O O Hf O Hf O O O In Ba O O Ba O O In O In Ba In Ba O O O O", "tags": "011000010001101000101101010110100101011010111000000101110001111011010101222121111121211212211212111121122221112122212222222212112221112211221111111111111111111111", "positions_angstrom": [[4.136, 7.156, 6.631], [7.575, 0.319, 11.731], [7.617, 1.765, 10.866], [8.192, 3.64, 8.949], [0.783, 10.255, 6.283], [3.46, 0.611, 9.315], [5.888, 6.121, 8.85], [3.897, 6.45, 11.99], [10.328, 5.417, 8.228], [1.398, 2.364, 6.777], [1.23, 7.497, 6.202], [5.581, 9.439, 16.47], [8.256, 9.533, 10.978], [1.045, 3.868, 6.353], [1.894, 3.75, 9.666], [9.166, 0.664, 9.148], [3.33, 0.616, 7.708], [4.938, 7.411, 9.246], [6.175, 9.258, 15.022], [4.761, 0.127, 7.168], [8.36, 0.538, 13.136], [9.232, 7.24, 14.179], [5.347, 4.935, 7.828], [3.208, 0.357, 12.245], [4.253, 4.158, 8.737], [4.456, 8.329, 16.825], [7.31, 9.97, 7.384], [1.245, 6.503, 10.223], [9.074, 8.158, 10.958], [4.71, 5.647, 6.512], [8.706, 2.224, 9.783], [0.608, 2.029, 8.158], [0.932, 1.259, 5.648], [1.508, 1.352, 10.66], [3.703, 7.352, 8.19], [3.673, 5.037, 11.18], [5.804, 9.42, 7.452], [3.908, 2.554, 10.898], [8.996, 6.193, 12.999], [8.168, 1.87, 7.003], [0.894, 2.491, 9.716], [9.794, 10.191, 6.879], [5.49, 4.37, 16.609], [6.026, 0.223, 12.11], [4.737, 6.046, 13.27], [0.265, 6.257, 5.759], [1.03, 7.616, 7.832], [5.348, 8.243, 6.384], [2.071, 10.156, 7.301], [5.714, 8.797, 8.956], [7.937, 3.423, 7.376], [10.02, 2.848, 10.451], [8.584, 0.428, 7.626], [3.026, 0.657, 13.871], [3.436, 3.903, 10.093], [0.964, 6.879, 11.775], [6.418, 3.913, 7.199], [10.377, 4.962, 6.666], [2.784, 7.264, 5.774], [4.508, 7.403, 10.805], [0.064, 8.287, 11.741], [8.124, 4.946, 13.465], [6.679, 2.353, 15.202], [0.256, 6.779, 8.997], [3.104, 1.115, 10.827], [8.288, 6.959, 11.699], [2.973, 2.084, 7.078], [9.472, 7.661, 9.463], [0.846, 8.879, 5.432], [0.026, 5.763, 12.455], [8.918, 4.305, 6.421], [8.465, 9.431, 17.126], [3.262, 0.788, 24.214], [9.882, 7.785, 22.75], [5.748, 2.536, 22.45], [5.636, 4.374, 18.733], [5.746, 6.035, 22.457], [9.665, 6.085, 18.528], [7.114, 7.895, 20.176], [1.924, 0.779, 20.343], [6.79, 2.5, 18.163], [6.87, 6.029, 18.457], [0.497, 9.534, 22.458], [2.994, 3.344, 15.917], [0.495, 6.036, 22.463], [0.232, 7.732, 18.422], [8.461, 10.674, 16.125], [1.969, 2.536, 23.842], [1.24, 2.338, 16.1], [8.511, 4.284, 24.219], [8.472, 2.541, 22.254], [7.116, 4.198, 20.119], [7.157, 0.654, 20.05], [3.224, 2.543, 22.258], [4.466, 1.128, 20.626], [9.882, 4.285, 22.747], [2.903, 2.598, 20.032], [0.853, 0.422, 16.623], [0.478, 0.824, 18.864], [8.394, 2.588, 20.101], [5.747, 9.534, 22.455], [1.544, 9.542, 18.601], [1.865, 4.274, 20.151], [3.223, 9.533, 22.261], [3.26, 4.285, 24.216], [8.469, 6.034, 22.262], [1.968, 6.034, 23.847], [2.853, 9.319, 20.196], [4.442, 9.618, 19.035], [8.287, 9.465, 20.298], [1.968, 9.534, 23.845], [4.803, 2.558, 16.251], [8.511, 0.788, 24.209], [8.509, 7.785, 24.22], [7.217, 9.534, 23.843], [9.663, 7.862, 20.527], [9.885, 0.786, 22.742], [6.07, 4.284, 24.268], [3.219, 6.034, 22.26], [7.219, 2.536, 23.839], [3.259, 7.784, 24.215], [4.635, 0.786, 22.744], [6.072, 0.787, 24.268], [0.819, 4.284, 24.274], [8.363, 5.951, 20.044], [7.217, 6.034, 23.845], [1.788, 7.47, 19.849], [5.497, 0.895, 18.989], [0.822, 0.786, 24.268], [0.819, 7.787, 24.278], [6.069, 7.786, 24.271], [9.399, 2.108, 18.435], [9.702, 0.778, 20.624], [6.855, 9.203, 17.59], [4.631, 4.285, 22.743], [8.471, 9.531, 22.26], [4.436, 4.236, 20.527], [4.148, 5.916, 18.537], [0.497, 2.537, 22.455], [4.632, 7.783, 22.744], [9.333, 9.715, 18.518], [2.969, 5.863, 20.209], [9.514, 4.242, 20.627], [1.489, 7.474, 16.873], [4.313, 2.566, 18.405], [6.417, 0.552, 14.133], [3.518, 5.998, 15.727], [1.704, 1.522, 14.244], [2.862, 9.723, 14.644], [6.129, 3.841, 12.682], [9.268, 8.134, 16.702], [2.418, 7.032, 12.462], [5.458, 7.636, 18.898], [4.376, 1.476, 14.366], [8.302, 2.21, 16.6], [10.227, 9.623, 14.252], [2.403, 9.336, 16.622], [8.433, 5.72, 16.091], [4.227, 7.7, 20.673], [5.087, 0.468, 16.859], [9.993, 3.22, 15.908], [1.668, 2.296, 18.225]]}, "run_times": ["melt and quench of 2 cells with the learned potential PET-MAD, 64 runs (162 atoms): 2,210 to 11,181 s each on 4 vCPUs (AMD EPYC, Intel Xeon).", "r²SCAN relaxation, 127 runs (162 atoms): 112 to 1,257 s each on 16 vCPUs (AMD EPYC, Intel Xeon).", "HSE06 single point, 4 runs (162 atoms): 539 to 985 s each on 16 vCPUs (AMD EPYC, Intel Xeon)."]}